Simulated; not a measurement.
{"formula": "Y5Mg", "space_group": "Cm", "property": "magnetic ground state among collinear orders", "method": {"name": "r²SCAN", "program": "dft", "known_error": "On metals with no moment on V to Ni or in an f shell in our tests, it told rightly whether a magnet has a net moment or is an antiferromagnet in 4 of 7, gave moments to 7 of 18 that have no magnetic order, and made weak magnets' moments several times too large. Its competing phases and elements may have used any of our builds. Put on one zero, their energies agreed within 0.13 meV per atom in nine of ten, but about one magnetic run in fifty ended in another state."}, "notes": ["The moments are spins alone, and a site's is that within a sphere whose radius is about 0.4 of its atom's shortest bond.", "A label such as Y1 counts that element's sites, in the structure's order.", "r²SCAN can give a metal moments that are too large, or that the real one lacks, and can choose the wrong order."], "caution": "Some of these results are doubtful; see the notes after them.", "structure": {"cell": {"a": 12.936, "b": 3.629, "c": 8.404, "beta": 105.38}, "sites": [["Y", "2a", 0, 0, 0], ["Y", "2a", 0.0343, 0, 0.6105], ["Y", "2a", 0.3138, 0, 0.6843], ["Y", "2a", 0.3672, 0, 0.2589], ["Y", "2a", 0.6523, 0, 0.3436], ["Mg", "2a", 0.7082, 0, 0.9421]], "relaxed_in": "r²SCAN", "starting_structure": "a calculated one from the Alexandria database"}, "values": {"magnetic_order": "antiferromagnetic", "kind_of_order_is_decided_in_this_method": true, "net_moment_μB_per_formula_unit": 0.0, "site_moments_μB": {"Y1": [0.33, -0.33], "Y2": [0.19, -0.19], "Y3": [0.17, -0.17], "Y4": [0.17, -0.17], "Y5": [0.2, -0.2]}, "list_of_orders": [{"order": "spins opposed in all of the Y1–Y2 pairs at 3.45 Å, none of the Y2–Y5 pairs at 3.49 Å, none of the Y2–Y3 pairs at 3.54 Å, none of the Y4–Y5 pairs at 3.55 Å, all of the Y2–Y3 pairs at 3.56 Å, all of the Y4–Y5 pairs at 3.58 Å and none of the Y1–Y4 pairs at 3.63 Å", "energy_meV_per_magnetic_atom": -2.9}, {"order": "spins opposed in none of the Y1–Y2 pairs at 3.45 Å, none of the Y2–Y5 pairs at 3.49 Å, all of the Y2–Y3 pairs at 3.54 Å and none at 3.56 Å (0.2 μB on only 4/5 of the Y)", "energy_meV_per_magnetic_atom": -1.8}, {"order": "spins opposed in none of the Y1–Y2 pairs at 3.45 Å, none of the Y2–Y3 pairs at 3.54 Å, none at 3.56 Å and all of the Y1–Y4 pairs at 3.63 Å (0.2 μB on only 4/5 of the Y)", "energy_meV_per_magnetic_atom": -1.3}, {"order": "parallel spins (0.3 μB on only 3/5 of the Y)", "energy_meV_per_magnetic_atom": 0}]}, "ground_state": {"method": "r²SCAN", "program": "dft", "energy_above_hull_meV_per_atom": 46}, "notes_on_the_results": {"notes": ["By their coarse meshes of k-points, the list's energies can be several meV off.", "Another structure of this formula, one from Alexandria in space group P4/mmm, lies 12 meV per atom below the crystal.", "Spins are parallel out to 3.42 Å, and opposed in all of the Y2–Y3 pairs at 3.50 Å and in none of the Y2–Y5 pairs at 3.53 Å.", "This is the lowest state found from 25 collinear starts. The list's distances and energies, per Y, are from rougher runs with fewer k-points, on the structure relaxed from parallel spins. The order that ends lowest has none of Y1–Y2 at 3.45 Å, none of Y2–Y5 at 3.49 Å, all of Y2–Y3 at 3.54 Å, none of Y4–Y5 at 3.55 Å, none of Y2–Y3 at 3.56 Å, all of Y4–Y5 at 3.58 Å and none of Y1–Y4 at 3.63 Å opposed. With the two compared states relaxed and with the full k-points, this state lies 4.3 meV per Y below parallel spins. The order that is lowest in the list ends 0.3 meV per Y above this one. The list leaves out further states, from −0.2 up."]}}